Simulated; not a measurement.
{"formula": "C6H8BaN6O8", "space_group": "P-1", "property": "refractive index and optical absorption", "method": {"name": "r²SCAN+rVV10 by independent particles, moved to HSE06's gap, without excitons, local fields, phonons or spin–orbit coupling", "program": "dft", "known_error": "In our tests on 54 crystals with direct gaps over 1.2 eV, it missed the refractive index measured below the gap by 3% on average, while Abbe numbers were about a quarter too high, and absorption near the edge was often only half the measured."}, "notes": ["Local fields would lower the index and the absorption most for light polarised perpendicular to its layers. In our tests on four layered semiconductors, that index less the one within the layers was 0.2 to 0.6 too high, so a large birefringence may be half the real one, and a small one many times too small or of the wrong sign.", "The onsets share the error of HSE06's gap. In our tests on 19 crystals other than halides to which it gave over 6 eV, HSE06 missed the measured gap, mostly an edge of absorption, by 0.65 eV on average, and was usually too narrow.", "Coordinates of k are in the reciprocal axes of the conventional cell.", "The remaining notes are on the crystal's structure and ground state.", "The gap in r²SCAN+rVV10 is typically 20 to 30% too narrow, by our tests."], "values": {"refractive_index_at_long_wavelengths": 1.71, "electronic_permittivity": 2.93, "refractive_index_at_589_nm": 1.74, "refractive_index_at_589_nm_by_polarisation": {"at 37° from a": 1.49, "at 25° from c": 1.81, "at 49° from b": 1.88}, "birefringence_at_long_wavelengths": 0.368, "birefringence_at_589_nm": 0.396, "abbe_number": 41, "onset_of_direct_absorption_at_1_per_μm_eV": 6.08, "onset_above_band_gap_eV": 0.05, "onset_of_direct_absorption_at_10_per_μm_eV": 6.19, "direct_absorption_at_589_nm_per_μm": 0, "efficiency_of_an_ideal_solar_cell_0.5_μm_thick_by_direct_absorption_percent": 0.0}, "structure": {"cell": {"a": 7.079, "b": 8.578, "c": 9.364, "alpha": 84.45, "beta": 81.58, "gamma": 80.26}, "sites": [["Ba", "2i", 0.1151, 0.2337, 0.5013], ["C", "2i", 0.0578, 0.6924, 0.8119], ["C", "2i", 0.1913, 0.0777, 0.8297], ["C", "2i", 0.2487, 0.517, 0.9714], ["C", "2i", 0.2812, 0.4865, 0.7147], ["C", "2i", 0.3633, 0.887, 0.9901], ["C", "2i", 0.4218, 0.8796, 0.7287], ["O", "2i", 0.0659, 0.1982, 0.8173], ["O", "2i", 0.0712, 0.1896, 0.2007], ["O", "2i", 0.1894, 0.5419, 0.3757], ["O", "2i", 0.2338, 0.9081, 0.4155], ["O", "2i", 0.2942, 0.472, 0.0933], ["O", "2i", 0.3646, 0.4049, 0.6149], ["O", "2i", 0.3959, 0.8334, 0.1131], ["O", "2i", 0.489, 0.1938, 0.375], ["N", "2i", 0.1103, 0.6439, 0.9484], ["N", "2i", 0.1442, 0.6136, 0.6974], ["N", "2i", 0.2265, 0.0153, 0.9671], ["N", "2i", 0.2883, 0.0086, 0.7128], ["N", "2i", 0.3328, 0.4424, 0.8521], ["N", "2i", 0.4612, 0.8232, 0.8676], ["H", "2i", 0.0424, 0.7055, 0.0374], ["H", "2i", 0.1599, 0.0759, 0.0566], ["H", "2i", 0.2275, 0.5384, 0.2715], ["H", "2i", 0.2822, 0.8857, 0.3156], ["H", "2i", 0.3067, 0.5342, 0.4203], ["H", "2i", 0.3388, 0.8632, 0.4716], ["H", "2i", 0.4371, 0.3443, 0.8637], ["H", "2i", 0.4393, 0.2782, 0.1217]], "relaxed_in": "r²SCAN+rVV10", "starting_structure": "a calculated one from the Materials Project"}, "ground_state": {"method": "r²SCAN+rVV10", "program": "dft", "energy_above_hull_meV_per_atom": 9, "magnetic_order": "none"}, "notes_on_the_results": {"notes": ["Every transition is moved up by 1.03 eV, which makes the least direct gap 6.07 eV, as in HSE06. The band gap in HSE06 is 6.03 eV, and without phonons nothing is absorbed between the two.", "The transition across r²SCAN+rVV10's least direct gap, at a point near k = (−0.13, 0.29, 0.08), is weak: its Kane energy 2|p|²/m is 0.13 eV, as a mean over polarisations. The first transition at that point whose mean Kane energy is 1 eV or more lies 0.36 eV higher.", "Some polarisation reaches 1 per μm at 6.07 eV, and at 6.24 eV all of them do, a spread of 0.17 eV. The first polarisation lies at 46° from c and the last at 40° from a, 88° apart.", "Up to 13 eV, the mean ε₂, smoothed, has peaks of 4.0 at 6.6 eV, 4.6 at 7.0 eV and 4.1 at 7.6 eV."]}, "run_times": {"this_property": ["HSE06 single point with band energies (58 atoms, 12 k-points, bands at 8 k-points): 65 s on 16 vCPUs (AMD EPYC).", "r²SCAN+rVV10 single point with independent-particle optics, 2 runs (58 atoms, 36 k-points): 40 s (1 k-point for the optics, 103 empty bands) and 13 min (147 empty bands) on 16 vCPUs (AMD EPYC).", "Together these used 4.0 vCPU-hours."]}}